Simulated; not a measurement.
{"subject": "Segregation of H as an interstitial to the coincidence interface of Si-terminated NiSi2(111) with Si-terminated 3C-SiC(111)", "series": ["Guests as interstitials at the coincidence interface of Si-terminated NiSi2(111) with Si-terminated 3C-SiC(111), in which the guest changes", "H as an interstitial at the interfaces of NiSi2 (fluorite), in which the other material or the faces that meet changes"], "method": "Plane-wave PAW r²SCAN, at a cutoff of 510 eV, with no spin–orbit coupling, zero-point energy or entropy. The periodic cell has 212 sites and one guest for every 1.13 nm² of the interface, 11.4 Å from its images. Its size is fixed, and its second interface, whose atoms are held, is 12.8 Å away across the NiSi2. The learned potential PET-MAD proposed forms at the interface from 66 starts. r²SCAN relaxed 6 of those forms, mostly the likeliest to be lowest. The perfect crystal, in a cell of 96 sites, was searched likewise. Throughout, the perfect crystal included, the guest is an added atom. It may prefer another sort of site, which isn't compared here. A guest beside a vacancy wasn't tried, and a large one may lie lower there. Nor was it tried on the sites of the SiC or inside that, where it may lie lower. Relaxations ran to 0.015 eV/Å, looser than the program's default, on 4 k-points with a Gaussian smearing of 0.25 eV. Each energy is a single point on 24 k-points, at a smearing of 0.15 eV, with a search for lower electronic states, extrapolated to no smearing. In those the program solves a few k-points and interpolates to the rest, which isn't its default, and the search's trials take a coarser mesh. The other cells' meshes are about as dense. The other methods are such single points on r²SCAN's lowest structures, scaled to their own volume of NiSi2: PBEsol (480 eV, lengths × 1.0007) and RPBE (480 eV, lengths × 1.0174). Neighbours are an element's atoms up to 1.25 times as far as its nearest. A Bader charge is left out where the program warned that the basins are ill-defined. A segregation energy is a form's energy less that of the guest's lowest form in the perfect crystal, so a negative one means that the interface binds it. Whether the guest would dissolve or precipitate isn't tested.", "known_errors": "In our tests on 6 cases at interfaces, twice the area moved the lowest segregation energy by 0.04 eV on average (8% of the mean size, and at most 0.11 eV), and the change in the work of separation by 0.07 eV on average (8% of the mean size, and at most 0.18 eV). Harder searches on other potentials found a form over 0.05 eV lower, in the bulk or at the interface, in none of 20 random cases, and on the faces in 4 of 20. None of those tests had a compound wire or SiO2. An added guest in a conducting compound has many forms. ", "lab_check": "Too few measurements could be compared to pass or fail our segregation energies at interfaces. Against the only one, a loosely measured enthalpy at Al's interface with Al₂O₃, r²SCAN bound the guest too weakly, by 57% of the measured size.", "clean_interface": {"method": "r²SCAN", "surface_cells_of_wire_and_partner": [9, 13], "angle_between_their_shortest_lattice_vectors_deg": 13.9, "wire_strain_percent": 0, "partner_principal_strains_percent": [2.9, 2.9], "wire_thickness_A": 12.8, "partner_thickness_A": 10.1, "wire_atoms_in_a_full_layer": 27, "wire_atoms_added_at_the_interface": 0, "wires_outer_layers": [{"atoms": 27, "spacing_from_the_partners_first_layer_A": 2.88}], "pairs_across_the_interface": {"Ni-C": {"shortest_A": 3.58}, "Ni-Si": {"shortest_A": 2.62, "within_2.82_A": {"pairs_per_nm2": 2.7, "mean_A": 2.62}}, "Si-C": {"shortest_A": 3.05}, "Si-Si": {"shortest_A": 2.33, "within_2.66_A": {"pairs_per_nm2": 8.8, "mean_A": 2.41}}}, "a_layer_of_the_wire": "It has 3 planes, over which its values are means. The outermost plane is 2.20 Å from the partner's first layer.", "work_of_separation_J_m2": 2.63, "work_of_adhesion_against_a_perfect_face_J_m2": 2.63, "work_of_parting_one_layer_within_the_wire_J_m2": 2.3, "found_by": "learned potentials' searches over translations and the number of the wire's formula units, with the lowest forms relaxed in r²SCAN. The orientation and termination were chosen, and the interface was kept sharp."}, "in_the_perfect_crystal": [{"form": "interstitial", "r²SCAN": {"nearest_site_of_the_clean_cell_A": 2.07, "guest_to_neighbours_A": {"Si": [1.76]}, "guest_Voronoi_volume_A3": 9.3, "largest_move_of_the_host_A": 0.31, "guest_Bader_charge_e": -0.56}}, {"form": "interstitial", "r²SCAN": {"nearest_site_of_the_clean_cell_A": 1.39, "guest_to_neighbours_A": {"Ni": [1.57], "Si": [1.64, 1.64]}, "guest_Voronoi_volume_A3": 9.8, "largest_move_of_the_host_A": 0.25, "guest_Bader_charge_e": -0.72, "above_the_lowest_eV": 0.21}}], "at_the_interface": [{"form": "near a site of Si, whose atom it has pushed into a hole, 0.2 Å from the plane", "such_places_per_nm2": 0.88, "r²SCAN": {"site_without_the_guest": {"neighbours": "3 Ni at a mean 2.31 Å and 4 Si at a mean 2.39 Å", "Voronoi_volume_A3": 13.5}, "guest_off_that_site_A": 0.94, "guest_to_neighbours_A": {"Si": [1.46]}, "guest_Voronoi_volume_A3": 12.1, "largest_move_of_the_host_but_for_the_pushed_atom_A": 0.15, "guest_Bader_charge_e": -0.73, "segregation_energy_eV": -1.35}}, {"form": "interstitial, 0.2 Å from the plane", "such_places_per_nm2": 2.65, "r²SCAN": {"nearest_site_of_the_clean_cell_A": 1.32, "guest_to_neighbours_A": {"Si": [1.5], "Ni": [1.96]}, "guest_Voronoi_volume_A3": 11.8, "largest_move_of_the_host_A": 0.59, "guest_Bader_charge_e": -0.68, "segregation_energy_eV": -1.31}}, {"form": "interstitial, 3.1 Å from the plane", "such_places_per_nm2": 2.65, "r²SCAN": {"nearest_site_of_the_clean_cell_A": 1.49, "guest_to_neighbours_A": {"Ni": [1.58], "Si": [1.64]}, "guest_Voronoi_volume_A3": 11.9, "largest_move_of_the_host_A": 0.18, "segregation_energy_eV": -1.18}}, {"form": "interstitial, 0.7 Å from the plane", "such_places_per_nm2": 2.65, "r²SCAN": {"nearest_site_of_the_clean_cell_A": 1.54, "guest_to_neighbours_A": {"Ni": [1.51], "Si": [1.73]}, "guest_Voronoi_volume_A3": 10.7, "largest_move_of_the_host_A": 0.08, "guest_Bader_charge_e": -0.42, "segregation_energy_eV": -1.13}}, {"form": "interstitial, 0.2 Å from the plane", "such_places_per_nm2": 2.65, "r²SCAN": {"nearest_site_of_the_clean_cell_A": 1.24, "guest_to_neighbours_A": {"Si": [1.52, 1.76]}, "guest_Voronoi_volume_A3": 12.9, "largest_move_of_the_host_A": 0.52, "guest_Bader_charge_e": -0.75, "segregation_energy_eV": -0.9}}, {"form": "interstitial, 0.3 Å from the plane", "such_places_per_nm2": 2.65, "r²SCAN": {"nearest_site_of_the_clean_cell_A": 1.31, "guest_to_neighbours_A": {"Si": [1.59, 1.87], "Ni": [1.73]}, "guest_Voronoi_volume_A3": 11.2, "largest_move_of_the_host_A": 0.29, "guest_Bader_charge_e": -0.69, "segregation_energy_eV": -0.89}}], "lowest_form": {"segregation_energy_eV": {"r²SCAN": -1.35, "PBEsol": -1.14, "RPBE": -1.19}, "agreement": "The methods agree on the sign. In r²SCAN, PBEsol and RPBE the interface binds the guest. They span 0.21 eV, or 16% of the largest."}, "cohesion": {"method": "The cell is parted between its two materials by 13 Å of vacuum, with a dipole correction, and relaxed. The change in the work of separation is the guest's energy on the faces less that in its lowest form at the interface (Rice and Wang's measure), so a positive one strengthens it and a negative one embrittles it. This is ideal brittle parting, with no plasticity, and it matters only as far as the guest gathers there. r²SCAN relaxed 2 of the potential's forms on the faces. The two materials stay joined at the cell's second interface.", "lab_check": "This sort missed its lab check, of the sign of a guest's effect on adhesion. With the guest in the lowest form that counted on either face, r²SCAN (in some cases r²SCAN+rVV10) had the right sign in 12 of 13 cases where it lowers a measured adhesion, and in 6 of 11 where it raises one (3 of 11 before we found values on oxides' faces unsound, and stopped counting them). With the guest kept on the wire's face those were 9 of 13 and 9 of 11. Most of the measurements are loose, and a bare face can be far more reactive than a real one.", "doubts": ["Some of these results are doubtful; see the notes after them."], "with_the_guest_on_the_face_of_the_wire": {"form": "added, 1.5 Å beyond the outermost plane of the face of NiSi2", "r²SCAN": {"guest_to_neighbours_A": {"Si": [1.49]}, "largest_move_of_the_host_A": 0.08, "guest_Bader_charge_e": -0.65, "change_in_work_function_eV": -0.01, "segregation_energy_eV": -2.17}, "change_in_work_of_separation_eV_per_guest": {"r²SCAN": -0.82, "PBEsol": -0.57, "RPBE": -0.7}, "at_this_coverage": {"r²SCAN": {"J_m2": -0.12, "percent_of_the_clean_work": -4.4}}, "agreement": "The methods agree on the sign. In r²SCAN, PBEsol and RPBE it lowers the work of this parting, which isn't the easiest. They span 0.25 eV, or 30% of the largest."}, "with_the_guest_on_the_face_of_the_other_material": {"form": "added, 1.5 Å beyond the outermost plane of the face of SiC", "r²SCAN": {"guest_to_neighbours_A": {"Si": [1.49]}, "largest_move_of_the_host_A": 0.03, "guest_Bader_charge_e": -0.7, "change_in_work_function_eV": -0.01, "segregation_energy_eV": -3.25}, "change_in_work_of_separation_eV_per_guest": {"r²SCAN": -1.9, "PBEsol": -1.73, "RPBE": -1.85}, "at_this_coverage": {"r²SCAN": {"J_m2": -0.27, "percent_of_the_clean_work": -10.2}}, "agreement": "The methods agree on the sign. In r²SCAN, PBEsol and RPBE it lowers the work of separation of the interface. They span 0.17 eV, or 9% of the largest."}, "notes_on_the_results": {"doubts": ["In r²SCAN, PBEsol and RPBE, on the faces, the cell without the guest is magnetic, and the guest can change its moments.", "The clean NiSi2 parts more easily within itself, so this isn't where the joint would break, and its own atoms may also gain by staying on the other face."]}}, "structure": {"about": "The lowest form at the interface, relaxed in r²SCAN, in Å, from the guest outwards. The interface is normal to z.", "cell": [[11.424, 0.0, 0.0], [-5.712, 9.894, 0.0], [0.0, 0.0, 22.908]], "atoms": "H 0.00 0.00 0.00; Si 0.00 0.00 1.46; Si 0.00 0.00 -2.46; Si 2.07 0.99 -0.97; Si -0.18 -2.29 -0.97; Si -1.90 1.29 -0.97; C 1.25 1.35 1.96; C 0.54 -1.76 1.96; C -1.80 0.41 1.96; Ni 0.15 2.16 -1.76; Ni 1.80 -1.21 -1.77; Ni -1.95 -0.95 -1.76; Si 2.98 0.83 1.31; Si -0.77 -2.99 1.31; Si -2.21 2.16 1.31; Si 2.32 -2.26 1.33; Si 0.79 3.14 1.33; Si -3.12 -0.88 1.33; C 3.55 -0.92 1.92; C -0.98 3.53 1.92; C -2.57 -2.61 1.92; Si 1.29 1.31 3.84; Si 0.49 -1.78 3.84; Si -1.79 0.46 3.84; Si 3.57 -2.30 -0.80; Si 0.21 4.25 -0.80; Si -3.79 -1.95 -0.80; Si 3.76 -0.07 -2.37; Si -1.82 3.29 -2.37; Si -1.94 -3.22 -2.37; Si 2.00 3.37 -2.34; Si 1.92 -3.41 -2.34; Si -3.92 0.05 -2.34; Si 1.87 -1.13 -4.02; Si 0.04 2.18 -4.02; Si -1.91 -1.06 -4.02; C 1.78 -0.47 4.40; C -0.49 1.78 4.40; C -1.30 -1.31 4.40; Ni 3.86 2.16 -1.85; Ni -0.06 -4.42 -1.85; Ni -3.80 2.26 -1.85; Ni 0.00 0.00 -4.89; C 4.35 2.06 1.91; C -0.39 -4.80 1.91; C -3.96 2.74 1.91; C 2.65 -4.06 1.93; C 2.18 4.33 1.93; C -4.84 -0.27 1.93; Si 3.54 -0.97 3.80; Si -0.93 3.55 3.80; Si -2.61 -2.58 3.80; Si 5.28 -1.47 1.17; Si -5.32 1.49 1.34; C 2.62 2.56 4.44; C 0.91 -3.55 4.44; C -3.53 0.99 4.44; Ni 5.54 -1.14 -1.37; Si -5.68 1.19 -0.96; Si -3.91 4.38 -0.96; Si 1.94 1.12 -5.52; Si 0.00 -2.24 -5.52; Si -1.95 1.12 -5.52; Si 3.84 2.19 -4.06; Si -3.82 2.23 -4.06; Si -0.02 -4.42 -4.06; Ni 3.82 -0.02 -4.73; Ni -1.89 3.33 -4.73; Ni -1.94 -3.30 -4.73; Ni 1.94 -3.37 -4.70; Ni 1.95 3.37 -4.70; Ni -3.90 0.00 -4.70; Ni 3.93 -4.52 -1.36; Si 4.37 2.04 3.82; Si -0.42 -4.81 3.82; Si -3.96 2.77 3.82; Si 2.18 4.33 3.82; Si 2.65 -4.05 3.82; Si -4.84 -0.27 3.82; Si 4.35 -4.59 1.17; Si -4.35 4.54 1.34; Si 1.78 -0.47 6.27; Si -0.48 1.78 6.27; Si -1.30 -1.31 6.27; C 3.97 -2.77 4.40; C 0.41 4.83 4.40; C -4.39 -2.06 4.40; C 4.84 0.27 4.44; C -2.19 -4.33 4.44; C -2.66 4.06 4.44; C 0.00 0.00 6.75; C 5.71 -3.30 1.78; Si 5.67 -1.11 -3.78; Si 5.71 -3.30 -2.21; Si 3.84 -4.42 -3.78; Si 3.81 -2.22 -5.41; Si 0.02 4.41 -5.41; Si -3.83 -2.19 -5.41; Si -5.71 3.30 -2.47; Si -0.01 0.00 -7.19; Si 2.61 2.56 6.33; Si 0.90 -3.54 6.33; Si -3.52 0.98 6.33; Si 5.71 -3.30 3.74; C 2.22 -2.23 6.91; C 0.82 3.04 6.91; C -3.05 -0.81 6.91; C 3.08 0.80 6.93; C -0.85 -3.07 6.93; C -2.24 2.27 6.93; C -5.71 3.30 4.43; Si 3.97 -2.77 6.32; Si 0.41 4.82 6.32; Si -4.38 -2.06 6.32; Si 4.83 0.27 6.34; Si -2.65 4.06 6.34; Si -2.19 -4.32 6.34; Si 1.94 3.29 -7.05; Si 1.87 -3.34 -7.05; Si -3.83 0.04 -7.05; Ni 5.71 -3.30 -4.58; Si 3.84 -0.01 -7.06; Si -1.92 3.33 -7.06; Si -1.93 -3.33 -7.06; Si -3.82 4.37 -5.58; Si -5.73 1.12 -5.58; Ni -5.71 3.30 -4.83; Ni 1.99 1.10 -7.86; Ni -0.05 -2.28 -7.86; Ni -1.95 1.17 -7.86; Si 7.51 -3.83 1.17; Si -7.47 3.86 1.34; Si 0.00 0.00 8.58; Si -7.56 4.32 -0.96; Si 1.88 -1.14 -8.56; Si 0.04 2.20 -8.56; Si -1.94 -1.07 -8.56; Ni 0.03 4.39 -7.69; Ni 3.78 -2.23 -7.69; C -5.28 1.52 6.95; Ni 7.66 -4.23 -1.37; Ni -3.82 -2.17 -7.69; C 5.30 -1.51 6.95; Si -5.71 3.30 6.33; Si 2.17 -2.15 8.82; Si 0.77 2.96 8.82; Si -2.95 -0.81 8.82; C 4.37 -4.55 6.95; Si 3.04 0.82 8.84; Si -0.81 -3.04 8.84; Si -2.24 2.22 8.84; C -4.39 4.57 6.95; C 1.22 1.19 9.31; C 0.41 -1.66 9.31; C -1.65 0.47 9.31; Si 7.62 -4.36 -3.78; Si 5.71 -3.30 -6.93; Si -5.72 3.29 -7.14; Ni -5.70 1.15 -7.92; Ni -3.87 4.39 -7.92; Si 3.82 2.17 -8.83; Si -0.03 -4.40 -8.83; Si -3.80 2.22 -8.83; C 3.58 -0.90 9.42; C -1.01 3.55 9.42; C -2.57 -2.65 9.42; Si 5.67 -1.12 -8.44; Si 3.84 -4.42 -8.44; Si -5.25 1.50 8.84; Si -7.60 4.40 -5.58; Si 5.34 -1.49 8.87; C 2.13 4.18 9.42; C 2.55 -3.93 9.42; C -4.68 -0.24 9.42; Si 2.00 0.93 -10.34; Si -0.19 -2.20 -10.34; Si -1.81 1.27 -10.34; C 4.42 2.08 9.49; C -0.42 -4.87 9.49; C -4.02 2.80 9.49; Si 4.33 -4.53 8.87; Si -4.39 4.60 8.84; C -7.47 3.81 6.95; C 7.46 -3.84 6.95; Si 0.00 0.00 10.98; Si 3.76 -2.32 -10.07; Si 0.12 4.42 -10.07; Si -3.89 -2.10 -10.07; Ni 1.81 -1.33 -10.79; Ni 0.24 2.24 -10.79; Ni -2.06 -0.91 -10.79; C 5.71 -3.30 9.45; Si -5.69 1.11 -10.27; Ni -7.59 4.35 -7.92; Si -3.84 4.42 -10.27; Si 3.71 -0.39 11.25; Si -1.52 3.41 11.25; Si -2.20 -3.02 11.25; Si 2.10 -3.51 11.24; Si 1.98 3.58 11.24; Si -4.09 -0.07 11.24; Ni 5.58 -1.14 -10.63; Ni 3.89 2.09 -11.25; Ni -0.14 -4.42 -11.25; Ni -3.76 2.33 -11.25; Si 7.61 -4.36 -8.44; Ni 3.90 -4.49 -10.63; Si -7.50 3.79 8.84; Si 7.46 -3.88 8.87; Si -5.71 3.30 11.03; Si 5.71 -3.30 11.36; Si -7.62 4.36 -10.27; Ni 7.64 -4.27 -10.63"}, "run_times": ["relaxations with the learned potential PET-MAD, which propose the guest's sites, 4 runs (96 to 212 atoms): 233 to 494 s each on 16 vCPUs (AMD EPYC, Intel Xeon).", "r²SCAN relaxation, 16 runs (96 to 213 atoms): 94 to 412 s each on 8 vCPUs (AMD EPYC, Intel Xeon).", "r²SCAN single point, with a search for lower electronic states, in the DFT code, 3 runs (96 to 97 atoms): 389 to 502 s each on 8 vCPUs (AMD EPYC).", "PBEsol stresses of the perfect crystal, for its lattice, in the DFT code (3 atoms): 6 s on 16 vCPUs (AMD EPYC).", "PBEsol single point, with a search for lower electronic states, in the DFT code, 2 runs (96 to 97 atoms): 231 to 288 s each on 8 vCPUs (AMD EPYC).", "RPBE stresses of the perfect crystal, for its lattice, in the DFT code (3 atoms): 6 s on 16 vCPUs (AMD EPYC).", "RPBE single point, with a search for lower electronic states, in the DFT code, 2 runs (96 to 97 atoms): 248 to 277 s each on 8 vCPUs (AMD EPYC).", "r²SCAN single point, with a search for lower electronic states, in the DFT code, 7 runs (212 to 213 atoms): 535 to 2,005 s each on 16 vCPUs (AMD EPYC, Intel Xeon, Intel Xeon 6975P-C).", "PBEsol single point, with a search for lower electronic states, in the DFT code, 4 runs (212 to 213 atoms): 442 to 1,302 s each on 32 vCPUs (AMD EPYC, AMD EPYC 9755, Intel Xeon).", "PBEsol single point, with a search for lower electronic states, in the DFT code (212 atoms): 20 s on one H200.", "RPBE single point, with a search for lower electronic states, in the DFT code (213 atoms): 345 s on 16 vCPUs (AMD EPYC).", "RPBE single point, with a search for lower electronic states, in the DFT code (212 atoms): 20 s on one H200.", "r²SCAN relaxation (212 atoms): 22 s on one H200.", "r²SCAN relaxation, 6 runs (212 to 213 atoms): 369 to 853 s each on 16 vCPUs (AMD EPYC, Intel Xeon).", "r²SCAN single point, with a search for lower electronic states, in the DFT code, 2 runs (212 atoms): 44 to 95 s each on one H200.", "r²SCAN single point, with a search for lower electronic states, in the DFT code, 4 runs (213 atoms): 910 to 2,666 s each on 32 vCPUs (AMD EPYC, Intel Xeon).", "RPBE single point, with a search for lower electronic states, in the DFT code, 3 runs (212 to 213 atoms): 525 to 724 s each on 32 vCPUs (AMD EPYC, Intel Xeon)."]}